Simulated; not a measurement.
{"formula": "MgZn4Te5", "space_group": "P3m1", "property": "piezoelectric response", "method": {"name": "r²SCAN+rVV10, from the Berry phases and stresses of strained cells, the Born charges and the vibrations at Γ, at 0 K, with the response to a field in r²SCAN", "program": "dft", "known_error": "In our tests of r²SCAN on three crystals like wurtzite, d₃₃ was 2 to 20% from the measured one, and a soft crystal's coefficients, or those whose electrons' and atoms' parts largely cancel, can be much further off."}, "notes": ["The coefficients are the independent ones of one domain, in Voigt's notation, with x along a and y in the plane of a and b. e is for a held strain, and d for a free crystal. Both change sign in the inverted crystal.", "The values leave out spin–orbit coupling.", "The remaining notes are on the crystal's structure and ground state.", "The gap in r²SCAN+rVV10 is typically 20 to 30% too narrow, by our tests.", "With spin–orbit coupling a gap in r²SCAN+rVV10 is usually too narrow, so it needn't be nearer the real one than the gap without."], "caution": "Some of these results are doubtful; see the notes after them.", "structure": {"cell": {"a": 4.33, "c": 35.871}, "sites": [["Mg", "1a", 0, 0, 0], ["Mg", "1a", 0, 0, 0.206], ["Zn", "1a", 0, 0, 0.4065], ["Zn", "1a", 0, 0, 0.6025], ["Zn", "1a", 0, 0, 0.7985], ["Zn", "1b", "1/3", "2/3", 0.1025], ["Zn", "1b", "1/3", "2/3", 0.3086], ["Zn", "1b", "1/3", "2/3", 0.5045], ["Zn", "1b", "1/3", "2/3", 0.7005], ["Zn", "1b", "1/3", "2/3", 0.8964], ["Te", "1a", 0, 0, 0.0778], ["Te", "1a", 0, 0, 0.2838], ["Te", "1a", 0, 0, 0.4801], ["Te", "1a", 0, 0, 0.6761], ["Te", "1a", 0, 0, 0.8721], ["Te", "1b", "1/3", "2/3", 0.1759], ["Te", "1b", "1/3", "2/3", 0.3821], ["Te", "1b", "1/3", "2/3", 0.5781], ["Te", "1b", "1/3", "2/3", 0.7741], ["Te", "1b", "1/3", "2/3", 0.9699]], "relaxed_in": "r²SCAN+rVV10", "starting_structure": "a calculated one from the Alexandria database"}, "values": {"largest_longitudinal_e_C_per_m2": 0.09, "largest_longitudinal_d_pC_per_N": 2.1, "largest_shear_d_pC_per_N": 3.9, "size_of_hydrostatic_d_pC_per_N": 0.8, "largest_longitudinal_g_mV_m_per_N": 24.7, "largest_thickness_coupling_k2_percent": 0.1, "largest_shear_thickness_coupling_k2_percent": 0.2, "largest_clamped_film_e31f_C_per_m2": 0.07, "largest_harvesting_figure_GPa": 0.06, "e_C_per_m2": {"e15": -0.05, "e22": 0.05, "e31": -0.04, "e33": -0.04}, "d_pC_per_N": {"d15": -3.2, "d22": 1.1, "d31": -0.2, "d33": -0.3}, "elastic_constants_GPa": {"C11": 78.8, "C12": 36.4, "C13": 27.7, "C33": 97.1, "C44": 16.3, "C14": 0.2}}, "ground_state": {"method": "r²SCAN+rVV10", "program": "dft", "energy_above_hull_meV_per_atom": 17, "magnetic_order": "none"}, "notes_on_the_results": {"notes": ["The longitudinal e is largest in size along (x, y, z) = (0.00, −0.85, 0.52), at −0.09 C/m². Of that, +0.25 comes from the electrons with the atoms held, and −0.34 from the atoms' shifts.", "A plate's most nearly longitudinal thickness vibration has a coupling k² of up to 0.1%, with the plate's normal along (x, y, z) = (0.00, −0.84, 0.54). Along it, the static permittivity with the cell held is 9.5, and the stiffness against stretching is 73 GPa. A shear thickness vibration's k² is up to 0.2%, with the normal along (x, y, z) = (0.41, 0.86, 0.31). Its motion is along (x, y, z) = (0.55, −0.45, 0.70), with an e of 0.06 C/m² in size and a stiffness at zero field of 20.9 GPa. The static permittivity along that normal is 9.5.", "In a film that its substrate holds in the plane, the transverse coefficient e₃₁,f, which is the charge on its faces for a stretch in the plane, is up to 0.07 C/m² in size, with the film's normal along (x, y, z) = (0.00, −0.98, 0.20). With that normal, e₃₁,f is +0.07 C/m² for a stretch along (x, y, z) = (1.00, 0.00, 0.00), against +0.06 for one across that. Of the +0.07, +0.04 comes from the electrons with the atoms held, and +0.03 from the atoms' shifts. The harvesting figure e₃₁,f²/ε is up to 0.06 GPa, with the normal along (x, y, z) = (0.00, −0.98, 0.20), where the film's relative permittivity is 9.5.", "In size, the largest longitudinal d is 2.1 pC/N, along (x, y, z) = (0.00, −0.88, 0.47). The largest voltage coefficient g of a plate with electrodes on its faces, which is d over the free crystal's permittivity, both along its normal, is 24.7 mV m/N, along (x, y, z) = (0.00, −0.88, 0.47). The largest shear coefficient of any cut is 3.9 pC/N in size, with the field along a, and the shear in a plane that contains the field. The hydrostatic coefficient, which is the polarisation that an equal pressure on all sides gives, is 0.8 pC/N in size. For a field along the polar axis, in whichever sense gives the larger result, the least of the three principal strain coefficients is 0.2 pC/N. That is no further from zero than its error of 0.8 pC/N, so its sign isn't settled.", "No total e here reaches 0.1 C/m², and two programs' values can differ by 0.02 C/m², so e and the figures that follow from it are rough.", "The lowest vibration at Γ, at 16 cm⁻¹, is too near zero to tell whether the crystal would distort.", "The remaining notes are on the crystal's structure and ground state.", "The ground state's band edges weren't searched for again with spin–orbit coupling, so its gap with that may be too wide."]}, "run_times": {"this_property": ["r²SCAN+rVV10 finite-difference Γ-point phonons with their ground state (20 atoms, 49 k-points): 7.3 min on 16 vCPUs (AMD EPYC).", "r²SCAN DFPT permittivity and Born charges with their ground state (20 atoms, 49 k-points, 242-point k-mesh for the density and further k-points of its own for the field's response): 4.6 min on 16 vCPUs (AMD EPYC).", "r²SCAN+rVV10 single point with Berry-phase polarisation, 5 runs (20 atoms, 64 k-points): 11 to 23 s each on 16 vCPUs (AMD EPYC), summing to 97 s.", "Together these used 3.6 vCPU-hours."]}}